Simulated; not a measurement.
{"formula": "SrSeO4", "space_group": "P2_1/c", "property": "the band gap in LAK, TASK, mTASK or HLE17, semilocal stand-ins for a hybrid", "method": {"name": "a meta-GGA made for gaps, starting from the crystal as relaxed in r²SCAN", "program": "VASP 6.6.1", "settings": {"functional": "mTASK"}, "run_in": "mTASK", "in_general": "Each meta-GGA is self-consistent on the ground state's structure and magnetic order, without spin–orbit coupling. Against measured gaps, our mean signed errors for s–p semiconductors and for insulators over 4.5 eV were: TASK +0.1 and −0.5 eV, mTASK +0.4 and +0.5, LAK −0.2 and −2.4, HLE17 −0.3 and −1.7, and r²SCAN −0.6 and −2.5. All were low for oxides with empty d shells, and TASK averaged −0.7 in oxides and fluorides. VASP gives the levels, and our own scripts find the band edges. Any check in GPAW calls Libxc through a wrapper of our own for LAK and HLE17, and makes some of its PAW files afresh."}, "values": {"band_gap_in_mTASK_in_eV": 6.35, "excess_of_the_least_direct_gap_over_the_band_gap_in_mTASK_in_eV": 0.01}, "structure": {"cell": {"a": 6.871, "b": 7.355, "c": 8.665, "beta": 127.03}, "sites": [["Sr", "4e", 0.1787, 0.1567, 0.2795], ["Se", "4e", 0.3085, 0.665, 0.1935], ["O", "4e", 0.1165, 0.6621, 0.6148], ["O", "4e", 0.1913, 0.5047, 0.2469], ["O", "4e", 0.3287, 0.6099, 0.0194], ["O", "4e", 0.4108, 0.2152, 0.1241]], "relaxed_in": "r²SCAN", "starting_structure": "a measured one from the Crystallography Open Database"}, "notes_on_the_results": {"notes": ["Band gap in mTASK, by VASP, on the structure that r²SCAN gave: 6.35 eV, indirect, from the zone-boundary point k = (0.5, 0, 0) to Γ. The least direct gap is 6.36 eV, at Γ. Here k is in the reciprocal axes of the conventional cell.", "Band gap in r²SCAN itself, by our DFT code in the ground state: 4.67 eV, indirect, from the zone-boundary point k = (0.5, 0, 0) to Γ."]}, "run_times": {"this_calculation": ["VASP, mTASK ground state and band-edge search (24 atoms, 36 k-points): 12 min on 16 vCPUs (AMD EPYC)."]}}